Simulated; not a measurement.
{"formula": "SrZrNbIr2", "space_group": "I-4m2", "property": "optical response and colour of a metal", "method": {"name": "r²SCAN", "program": "dft", "known_error": "In our tests on 21 metals, its reflectance near 633 nm missed the measured one by 4 percentage points in the median, but by 19 to 28 in copper, TiN and AuAl₂, and in an earlier test by 38 in VN."}, "notes": ["The spectrum is that of independent particles, without local fields or spin–orbit coupling. The free electrons' damping isn't calculated, but taken as 0.1 eV. The transitions between bands are smeared by 0.1 eV, and their lifetimes, which would smooth peaks and dips, are left out.", "A reflectance is a flat surface's at normal incidence, and the colour is that of its mirror reflection in daylight. They and ε are means over polarisations. The film is free-standing and has that mean ε, and the sunlight is AM1.5G. The sphere is far smaller than the wavelength, and a value for a range is a mean over photon energy. The dip is the lowest clear local minimum from 390 to 750 nm, and its place is only rough.", "The lowest plasmon is taken as the first energy at which ε₁ rises through zero with an ε₂ under 2, or under 5 if that zero is sharp. The strongest peak of energy loss can lie far higher. Over 8 eV ε₁ often grazes zero, so the plasmon can be many eV wide, and another zero could have counted. Its energy hasn't been tested against measurement."], "structure": {"cell": {"a": 4.543, "c": 10.714}, "sites": [["Sr", "2a", 0, 0, 0], ["Zr", "2c", 0, 0.5, 0.25], ["Nb", "2d", 0, 0.5, 0.75], ["Ir", "4e", 0, 0, 0.3769]], "relaxed_in": "r²SCAN", "starting_structure": "a calculated one from the Alexandria database"}, "values": {"unscreened_plasma_energy_of_free_electrons_eV": 3.04, "polarisation_of_plasmon_and_onset": "none, as they are those of the mean ε", "lowest_plasmon_eV": 13.24, "interband_onset_eV": null, "reflectance_percent": {"450 nm": 43, "550 nm": 40, "633 nm": 42, "650 nm": 42}, "permittivity_at_633_nm": {"ε1": 4.7, "ε2": 13}, "dip_in_reflectance": {"wavelength_nm": 560, "reflectance_percent": 39}, "interband_ε2": {"0.5 eV": 48, "0.75 eV": 40, "1 eV": 27, "1.25 eV": 17, "1.5 eV": 16, "2 eV": 13, "3 eV": 12, "5 eV": 12}, "colour_CIELAB": {"L*": 70, "a*": 1, "b*": -3, "C*": 3}, "sunlight_absorbed_by_an_opaque_piece_percent": 51, "daylight_through_a_10_nm_film_percent": 34, "width_of_hyperbolic_range_eV": 0.0, "absorption_of_a_small_sphere_in_water_um2_per_um3": {"400 to 700 nm": 14, "700 to 1350 nm": 7.6}, "mean_interband_ε2_from_800_to_2500_nm": 28}, "ground_state": {"method": "r²SCAN", "program": "dft", "energy_above_hull_meV_per_atom": 14, "magnetic_order": "none"}, "notes_on_the_results": {"notes": ["The free electrons' plasma energy is 3.04 eV (3.0 across c and 3.1 along c). The mean ε₁ first rises through zero at 1.31 eV, but with an ε₂ of 16 that is too damped to count as a plasmon. The lowest zero that is sharp, or has little loss, is the plasmon at 13.24 eV.", "Up to 8 eV, the mean ε₂ of the transitions between bands has a local peak of 15 at 4.1 eV. It is already over 1 at 0.3 eV, the lowest energy that is looked at, so no onset is given. A clear window, in which it stays under 1 just above the plasmon, is looked for only where the plasmon lies under 5 eV.", "At 633 nm, by axis, ε is 6.3 + 11i across c and 1.5 + 16i along c. Depending on the polarisation, it reflects 38% across c and 49% along c, a contrast of 11 points.", "The absorption of a small sphere of it in water has no strong, clear peak between 0.5 and 5 eV, but rises to 43 μm² per μm³ by 5 eV. The sphere's plasmon needs ε₁ near −3.5 and a small ε₂.", "From 4.11 eV to 4.63 eV, ε₁ is negative for one polarisation and positive for another, and that is the widest of several such stretches. But to count as hyperbolic it has to be larger in size than ε₂ in both, and no such range is 0.05 eV wide. Within that stretch it comes nearest at 4.28 eV, where ε is 2.2 + 16i across c and −1.6 + 11i along c."]}, "run_times": {"this_property": ["r²SCAN single point with independent-particle optics (5 atoms, 512 k-points, 92 bands, k·p interpolation between the k-points): 76 s on 4 vCPUs (AMD EPYC)."]}}